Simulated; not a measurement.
{"material": "amorphous SiO₂/largely crystalline HfO₂ with an oxide layer of 75% Po and 25% Ga", "family": "dipole layers between amorphous silica and largely crystalline hafnia", "design": {"dopant": "Po", "codopant": "Ga", "share": 25}, "added_cations_1e14_per_cm2": {"Ga": 1.81, "Po": 5.44}, "method": "Learned potentials made this structure. NEP89 quenched the two films, and PET-MAD relaxed them, and then, with every mass set to 25 u, melted the middle of the stack at 5000 K, held it at 3200 K for 4.5 ps, cooled it to 1400 K in 9 ps and then to 100 K, and relaxed it. r²SCAN at 500 eV (PAW, Γ point, dipole correction) then relaxed it for up to 12 steps, towards 0.12 eV/Å. Atoms tagged 0 stayed where the potentials put them, and those tagged 2 moved as one body. The undoped stacks' and crystalline oxides' values were calculated beforehand in the DFT code, with the same PAW files. A threshold shift is the vacuum step of a blank, which is the same stack with a layer of HfO₂, less this stack's.", "check_against_measurements": "This method missed its check: for six elements, differences between mean shifts were 0.32 V off, where 0.25 was allowed and predicting no change gives 0.44. That supports a large change's direction, and not its size. The other quantities are unchecked. No measured shift was compared for Ga. No measured shift was compared for Po.", "limits": "There is no silicon channel, gate metal or fixed charge, and the layer was put at the interface by hand. The potentials have no explicit long-range electrostatics. PET-MAD's energies favour large dipoles more than r²SCAN's do, so it probably exaggerates differences between layers. The slab's free faces can set its gap. The melt's height is fixed by an assumed volume for each oxide, which the added thickness mostly repeats.", "note": "This is one small glass. Its step scatters from glass to glass by 0.6 to 1.2 V, depending on the layer, so only the mean of many is a prediction. A state's shares are as the DFT code divides it among the atoms, and another division would give other shares.", "zero_of_the_shifts": "The blank only adds HfO₂ to HfO₂, which should shift nothing, yet its vacuum step lies 0.26 ± 0.05 V from that of the stack with no layer, for an unknown cause. So the zero of these shifts is unsure by about that much, and those from the blank were mostly more negative than the measured ones.", "threshold_shift_of_all_cells_V": {"mean": -0.705, "standard_error": 0.066, "cells": 123, "mean_from_the_stack_with_no_layer": -0.446}, "r2SCAN": {"vacuum_step_hafnia_less_silica_eV": -0.528, "slab_gap_eV": 2.35, "highest_filled_state_shares": {"O": 0.94, "Si": 0.0, "Hf": 0.05, "Po": 0.0, "Ga": 0.0}, "lowest_empty_state_shares": {"O": 0.5, "Si": 0.02, "Hf": 0.01, "Po": 0.47, "Ga": 0.0}, "threshold_shift_V": -0.89, "largest_force_left_eV_per_angstrom": 0.431, "dopants": {"Ga": {"effective_coordination_number": 3.94, "oxygen_bond_angstrom": 1.867, "share_of_its_oxygens_on_Si": 0.78, "share_of_its_oxygens_on_Hf": 0.22}, "Po": {"effective_coordination_number": 3.66, "oxygen_bond_angstrom": 2.076, "share_of_its_oxygens_on_Si": 0.45, "share_of_its_oxygens_on_Hf": 0.45}}, "Si_O_Si_bridges": 37, "oxygens_on_one_Si": 23, "O_O_bonds": 0}, "structure_from_the_learned_potentials": {"cell_angstrom": [10.5, 10.5, 30.0], "elements": "O O O O O O Si O O O O O Si Si O O Si O O Si O O Si Si O O O Si O Si Si O O O O O Si O O O Si O O Si Si Si O Si Si Si Si Si O O Si Si O O O O O Si O O Si O O O O O O O Hf O Hf Hf O Hf Hf Hf O Hf O O O O O O O Hf Hf O Hf Hf O O O O Hf O O O Hf O O O O Hf O O O O O Hf O O O Hf Hf Hf O Hf O O O Hf Hf O O O O O O O O O O Hf Hf O O O Hf O Po O Ga O Ga Po O O O O Po O O O O Po O Po O Po O O O", "tags": "11011101000011110100001111110101011001101010001011111001111110011000000121112121222212212121211121221121211211122111211112222122112212222121112211111111111111111111111", "positions_angstrom": [[2.598, 3.564, 12.374], [2.358, 9.714, 14.674], [5.738, 10.232, 6.601], [5.273, 1.795, 13.17], [1.723, 0.956, 12.502], [6.571, 0.834, 11.195], [6.43, 6.566, 7.829], [4.096, 5.355, 11.09], [1.25, 0.537, 7.714], [0.655, 1.933, 5.594], [3.642, 8.702, 7.039], [6.142, 5.999, 9.351], [6.284, 3.134, 13.484], [4.905, 6.542, 10.362], [10.043, 1.364, 9.41], [2.124, 9.989, 17.282], [0.728, 7.141, 8.23], [2.293, 1.912, 9.698], [9.621, 7.134, 5.683], [8.644, 1.46, 8.568], [10.139, 5.967, 7.988], [3.02, 0.403, 5.921], [6.456, 2.284, 10.471], [6.855, 3.106, 17.278], [7.66, 8.465, 12.715], [4.977, 9.517, 20.764], [0.31, 2.682, 13.571], [2.955, 5.157, 12.299], [0.461, 9.756, 5.488], [6.061, 8.163, 12.899], [0.999, 1.764, 8.751], [7.66, 2.479, 9.421], [2.16, 6.698, 7.578], [0.857, 7.367, 9.8], [5.386, 9.639, 12.997], [4.944, 6.432, 7.115], [1.363, 0.512, 6.098], [7.105, 4.826, 13.615], [9.996, 9.328, 13.79], [7.773, 0.113, 8.342], [3.798, 1.298, 9.782], [8.379, 9.39, 6.172], [5.278, 6.888, 20.84], [7.14, 9.61, 7.229], [4.124, 10.233, 6.978], [3.674, 7.267, 7.75], [4.983, 2.442, 9.798], [10.28, 2.947, 6.578], [0.931, 7.311, 11.409], [9.143, 8.064, 13.253], [5.276, 0.514, 12.171], [1.867, 2.37, 13.234], [9.514, 4.216, 12.034], [0.056, 8.493, 7.635], [9.87, 8.713, 6.182], [2.889, 9.2, 16.074], [1.659, 8.584, 11.989], [1.605, 5.905, 11.799], [6.568, 3.441, 11.7], [5.823, 7.224, 14.185], [6.291, 10.09, 18.828], [9.252, 5.818, 6.631], [8.962, 2.128, 7.116], [5.592, 7.47, 11.492], [5.131, 0.345, 19.793], [9.746, 4.379, 5.987], [3.961, 7.389, 9.345], [6.796, 8.162, 7.892], [7.65, 5.815, 7.037], [4.055, 0.388, 8.472], [0.745, 3.134, 7.894], [4.021, 0.445, 11.14], [5.241, 6.711, 22.982], [8.793, 4.352, 20.721], [8.888, 0.666, 19.077], [8.803, 5.867, 19.187], [5.24, 2.827, 24.455], [6.898, 8.505, 20.464], [3.49, 4.123, 24.085], [1.744, 0.625, 18.927], [1.741, 2.828, 24.457], [6.992, 9.374, 24.082], [10.491, 0.345, 22.696], [6.991, 2.874, 22.5], [10.094, 7.517, 18.632], [5.243, 8.08, 24.453], [5.24, 0.02, 24.507], [3.359, 5.299, 19.19], [3.489, 2.873, 22.5], [7.182, 6.112, 15.459], [3.491, 9.374, 24.082], [6.981, 7.391, 18.824], [6.988, 4.124, 24.085], [0.028, 3.234, 20.415], [3.835, 0.932, 19.071], [1.633, 7.109, 20.827], [3.491, 0.346, 22.693], [2.059, 9.512, 20.218], [8.739, 6.71, 22.983], [10.494, 8.124, 22.496], [1.777, 1.766, 20.769], [8.708, 1.772, 20.847], [10.491, 9.371, 24.084], [0.66, 4.174, 16.053], [3.492, 5.596, 22.696], [3.485, 5.829, 13.636], [7.113, 4.84, 18.965], [1.74, 6.71, 22.98], [5.374, 3.654, 17.676], [7.682, 2.368, 13.922], [5.695, 1.541, 20.737], [8.741, 8.079, 24.454], [8.74, 0.02, 24.512], [7.077, 3.269, 20.416], [5.202, 4.151, 20.461], [0.035, 9.99, 19.03], [10.492, 2.871, 22.503], [5.761, 8.541, 17.37], [0.076, 8.486, 20.372], [3.228, 3.432, 20.292], [3.319, 4.725, 16.204], [5.242, 1.46, 22.982], [3.492, 8.123, 22.498], [1.74, 5.269, 24.508], [5.24, 5.27, 24.509], [5.286, 5.752, 18.988], [1.741, 1.46, 22.984], [8.742, 2.829, 24.457], [7.578, 4.179, 16.299], [8.644, 10.236, 17.185], [8.737, 5.27, 24.511], [6.989, 5.596, 22.695], [10.382, 4.65, 18.843], [6.994, 8.124, 22.497], [1.74, 8.078, 24.452], [6.993, 0.348, 22.694], [1.742, 0.019, 24.51], [3.397, 8.034, 20.396], [10.49, 4.124, 24.086], [2.782, 7.543, 16.109], [8.567, 9.593, 20.41], [8.765, 7.074, 20.842], [8.743, 1.461, 22.986], [10.488, 5.596, 22.697], [4.019, 2.794, 16.027], [4.341, 7.778, 18.616], [3.916, 6.334, 15.318], [10.488, 1.886, 18.864], [1.316, 9.847, 13.238], [9.47, 8.192, 16.676], [2.356, 3.106, 18.302], [9.422, 1.92, 15.882], [7.419, 8.272, 16.118], [7.606, 2.372, 18.557], [9.652, 3.704, 14.813], [9.846, 7.293, 11.971], [5.295, 3.747, 14.676], [2.625, 2.26, 14.653], [5.498, 6.453, 16.643], [7.926, 0.708, 15.299], [6.497, 1.708, 16.383], [1.671, 4.992, 17.679], [4.515, 9.511, 16.25], [7.964, 5.25, 11.742], [8.698, 6.286, 16.977], [1.643, 4.316, 20.893], [8.888, 6.924, 14.408]]}, "structure_after_r2SCAN": {"cell_angstrom": [10.5, 10.5, 30.0], "elements": "O O O O O O Si O O O O O Si Si O O Si O O Si O O Si Si O O O Si O Si Si O O O O O Si O O O Si O O Si Si Si O Si Si Si Si Si O O Si Si O O O O O Si O O Si O O O O O O O Hf O Hf Hf O Hf Hf Hf O Hf O O O O O O O Hf Hf O Hf Hf O O O O Hf O O O Hf O O O O Hf O O O O O Hf O O O Hf Hf Hf O Hf O O O Hf Hf O O O O O O O O O O Hf Hf O O O Hf O Po O Ga O Ga Po O O O O Po O O O O Po O Po O Po O O O", "tags": "11011101000011110100001111110101011001101010001011111001111110011000000121112121222212212121211121221121211211122111211112222122112212222121112211111111111111111111111", "positions_angstrom": [[2.844, 3.415, 12.166], [2.62, 9.714, 14.462], [5.738, 10.232, 6.601], [5.455, 1.723, 13.199], [1.502, 0.98, 12.482], [6.573, 0.81, 11.108], [6.43, 6.566, 7.829], [4.161, 5.283, 10.965], [1.25, 0.537, 7.714], [0.655, 1.933, 5.594], [3.642, 8.702, 7.039], [6.142, 5.999, 9.351], [6.508, 3.092, 13.358], [4.914, 6.533, 10.331], [10.04, 1.353, 9.401], [2.399, 9.995, 17.06], [0.728, 7.141, 8.23], [2.288, 1.889, 9.703], [9.621, 7.134, 5.683], [8.644, 1.46, 8.568], [10.139, 5.967, 7.988], [3.02, 0.403, 5.921], [6.448, 2.275, 10.413], [7.03, 2.978, 17.1], [7.734, 8.284, 12.704], [5.243, 9.51, 20.572], [0.529, 3.273, 13.248], [3.027, 5.033, 12.141], [0.461, 9.756, 5.488], [6.119, 8.084, 12.861], [0.999, 1.764, 8.751], [7.631, 2.484, 9.355], [2.16, 6.698, 7.578], [0.892, 7.405, 9.781], [5.514, 9.585, 12.94], [4.944, 6.432, 7.115], [1.363, 0.512, 6.098], [7.487, 4.781, 13.462], [10.075, 9.251, 13.701], [7.773, 0.113, 8.342], [3.794, 1.289, 9.793], [8.379, 9.39, 6.172], [5.546, 6.88, 20.637], [7.14, 9.61, 7.229], [4.124, 10.233, 6.978], [3.674, 7.267, 7.75], [4.967, 2.437, 9.772], [10.28, 2.947, 6.578], [1.004, 7.192, 11.368], [9.252, 7.949, 13.196], [5.34, 0.484, 12.159], [1.915, 2.412, 13.088], [9.483, 4.075, 11.131], [0.056, 8.493, 7.635], [9.87, 8.713, 6.182], [3.161, 9.193, 15.868], [1.735, 8.424, 12.034], [1.651, 5.745, 11.633], [6.594, 3.431, 11.626], [5.833, 7.105, 14.126], [6.536, 10.064, 18.614], [9.252, 5.818, 6.631], [8.962, 2.128, 7.116], [5.615, 7.433, 11.462], [5.393, 0.325, 19.59], [9.746, 4.379, 5.987], [3.961, 7.389, 9.345], [6.796, 8.162, 7.892], [7.65, 5.815, 7.037], [4.055, 0.388, 8.472], [0.745, 3.134, 7.894], [4.022, 0.47, 11.189], [5.511, 6.689, 22.781], [9.041, 4.326, 20.531], [9.148, 0.625, 18.873], [9.04, 5.828, 19.018], [5.51, 2.805, 24.254], [7.173, 8.486, 20.284], [3.761, 4.101, 23.884], [1.992, 0.626, 18.702], [2.011, 2.806, 24.256], [7.262, 9.352, 23.882], [10.761, 0.322, 22.496], [7.261, 2.852, 22.3], [10.33, 7.474, 18.433], [5.513, 8.057, 24.252], [5.511, -0.002, 24.306], [3.647, 5.212, 18.969], [3.759, 2.851, 22.299], [7.377, 5.987, 15.374], [3.761, 9.352, 23.882], [7.25, 7.377, 18.64], [7.259, 4.102, 23.884], [0.284, 3.2, 20.223], [4.09, 0.925, 18.888], [1.902, 7.094, 20.601], [3.761, 0.324, 22.492], [2.311, 9.506, 20.0], [9.009, 6.688, 22.782], [10.764, 8.102, 22.295], [2.032, 1.732, 20.555], [8.983, 1.744, 20.635], [10.761, 9.349, 23.883], [0.876, 4.104, 15.993], [3.762, 5.574, 22.495], [3.49, 5.742, 13.476], [7.35, 4.786, 18.768], [2.01, 6.688, 22.78], [5.551, 3.496, 17.479], [7.906, 2.314, 13.742], [5.962, 1.518, 20.532], [9.011, 8.057, 24.253], [9.01, -0.002, 24.311], [7.335, 3.233, 20.23], [5.469, 4.116, 20.292], [0.298, 9.959, 18.796], [10.762, 2.849, 22.302], [5.989, 8.499, 17.206], [0.346, 8.468, 20.166], [3.517, 3.354, 20.104], [3.542, 4.732, 16.01], [5.512, 1.438, 22.781], [3.762, 8.101, 22.297], [2.011, 5.247, 24.307], [5.51, 5.248, 24.308], [5.551, 5.727, 18.834], [2.011, 1.438, 22.783], [9.012, 2.807, 24.256], [7.778, 4.063, 16.15], [8.871, 10.178, 16.962], [9.007, 5.247, 24.31], [7.26, 5.574, 22.494], [10.658, 4.645, 18.68], [7.264, 8.102, 22.296], [2.01, 8.056, 24.251], [7.263, 0.326, 22.494], [2.012, -0.003, 24.309], [3.652, 8.059, 20.212], [10.76, 4.102, 23.886], [3.042, 7.538, 15.902], [8.839, 9.57, 20.202], [9.015, 7.061, 20.649], [9.013, 1.439, 22.785], [10.759, 5.574, 22.496], [4.179, 2.813, 15.781], [4.567, 7.755, 18.433], [4.145, 6.323, 15.068], [10.726, 1.875, 18.64], [1.405, 9.805, 13.164], [9.646, 8.116, 16.506], [2.628, 3.043, 18.065], [9.778, 1.744, 15.55], [7.608, 8.195, 15.929], [7.825, 2.295, 18.365], [9.868, 3.688, 14.817], [9.913, 7.151, 11.913], [5.533, 3.815, 14.486], [2.657, 2.274, 14.519], [5.759, 6.358, 16.574], [8.172, 0.642, 15.076], [6.766, 1.611, 16.156], [1.955, 4.948, 17.571], [4.785, 9.483, 16.037], [8.076, 5.236, 11.493], [8.902, 6.191, 16.828], [1.928, 4.267, 20.642], [9.124, 6.833, 14.371]]}, "run_times": ["melt and quench of 2 cells with the learned potential PET-MAD, 64 runs (167 atoms): 2,151 to 11,276 s each on 4 vCPUs (AMD EPYC, Intel Xeon).", "r²SCAN relaxation, 127 runs (167 atoms): 520 to 3,984 s each on 16 vCPUs (AMD EPYC, Intel Xeon).", "HSE06 single point, 4 runs (167 atoms): 663 to 1,108 s each on 16 vCPUs (AMD EPYC, Intel Xeon)."]}